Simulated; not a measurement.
{"formula": "Sr3ZnGe2O8", "space_group": "P-3m1", "property": "band gap", "method": {"name": "HSE06, without phonons or spin–orbit coupling, but for the values that name the coupling", "program": "dft", "known_error": "In our tests on crystals other than halides to which it gave 4 to 6 eV, HSE06 missed 14 measured band gaps by 0.4 eV on average, nearly always too narrow, and 28 edges of absorption by as much, either way."}, "structure": {"cell": {"a": 5.578, "c": 7.065}, "sites": [["Sr", "1a", 0, 0, 0], ["Sr", "2d", "1/3", "2/3", 0.3554], ["Zn", "1b", 0, 0, 0.5], ["Ge", "2d", "1/3", "2/3", 0.7893], ["O", "2d", "1/3", "2/3", 0.0308], ["O", "6i", 0.1674, 0.8326, 0.6858]], "relaxed_in": "r²SCAN", "starting_structure": "a calculated one from the Alexandria database"}, "values": {"band_gap_eV": 5.15, "gap_type": "indirect", "valence_top_at": "A", "conduction_bottom_at": "Γ", "least_direct_gap_eV": 5.22, "least_direct_gap_at": "Γ", "band_gap_with_spin_orbit_eV": 5.14}, "ground_state": {"method": "r²SCAN", "program": "dft", "energy_above_hull_meV_per_atom": 59, "band_gap_eV": 4.07, "magnetic_order": "none"}, "notes_on_the_results": {"notes": ["The gap with spin–orbit coupling is HSE06's, less the 0.01 eV that the coupling takes from the gap in r²SCAN on this structure."]}, "run_times": {"this_property": ["HSE06 single point with band energies (14 atoms, 36 k-points, bands at 3 k-points): 19 s on 16 vCPUs (AMD EPYC).", "r²SCAN+SOC single point with band energies (14 atoms, 4×4×4 k-mesh, with a search for the band edges over many further k-points): 9 s on 16 vCPUs (AMD EPYC).", "Together these used 7.5 vCPU-minutes.", "Of these, the runs added for a study of the band edges with spin–orbit coupling (methods run: r²SCAN+SOC) used 2.4 vCPU-minutes.", "A calculation may also rest on runs that weren't added for it."]}}